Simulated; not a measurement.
{"formula": "Rb2Li2P2S6", "space_group": "C2/m", "property": "refractive index and optical absorption", "method": {"name": "r²SCAN+rVV10 by independent particles, moved to HSE06's gap, without excitons, local fields, phonons or spin–orbit coupling", "program": "dft", "known_error": "In our tests on 54 crystals with direct gaps over 1.2 eV, it missed the refractive index measured below the gap by 3% on average, while Abbe numbers were about a quarter too high, and absorption near the edge was often only half the measured."}, "notes": ["Local fields, which are strong in a molecule or a molecular ion, would lower the index most along its bonds, and can halve the birefringence.", "The onsets share the error of HSE06's gap. In our tests on 150 semiconductors to which it gave 1 to 4 eV, HSE06 missed the measured gap by 0.3 eV on average, and was up to about 1 eV too narrow in ionic ones.", "Coordinates of k are in the reciprocal axes of the conventional cell.", "The remaining notes are on the crystal's structure and ground state.", "The gap in r²SCAN+rVV10 is typically 20 to 30% too narrow, by our tests."], "values": {"refractive_index_at_long_wavelengths": 2.0, "electronic_permittivity": 4.01, "refractive_index_at_589_nm": 2.07, "refractive_index_at_589_nm_by_polarisation": {"at 36° from c": 2.01, "at 46° from a": 2.06, "along b": 2.13}, "birefringence_at_long_wavelengths": 0.111, "birefringence_at_589_nm": 0.12, "abbe_number": 21, "onset_of_direct_absorption_at_1_per_μm_eV": 3.85, "onset_above_band_gap_eV": 0.36, "onset_of_direct_absorption_at_10_per_μm_eV": 4.61, "direct_absorption_at_589_nm_per_μm": 0, "efficiency_of_an_ideal_solar_cell_0.5_μm_thick_by_direct_absorption_percent": 0.2}, "structure": {"cell": {"a": 12.154, "b": 7.016, "c": 7.166, "beta": 99.89}, "sites": [["Rb", "4i", 0.1651, 0, 0.7184], ["Li", "4g", 0, 0.304, 0], ["P", "4i", 0.4821, 0, 0.65], ["S", "4i", 0.3704, 0, 0.1647], ["S", "8j", 0.1007, 0.2547, 0.3184]], "relaxed_in": "r²SCAN+rVV10", "starting_structure": "a calculated one from the Alexandria database"}, "ground_state": {"method": "r²SCAN+rVV10", "program": "dft", "energy_above_hull_meV_per_atom": 47, "magnetic_order": "none"}, "notes_on_the_results": {"notes": ["Every transition is moved up by 0.73 eV, which makes the least direct gap 3.67 eV, as in HSE06. The band gap in HSE06 is 3.49 eV, and without phonons nothing is absorbed between the two.", "The transition across r²SCAN+rVV10's least direct gap, at a point near k = (0.46, 0, 0.43), is weak: its Kane energy 2|p|²/m is 0.07 eV, as a mean over polarisations. The first transition at that point whose mean Kane energy is 1 eV or more lies 1.24 eV higher.", "Some polarisation reaches 1 per μm at 3.77 eV, and at 4.53 eV all of them do, a spread of 0.76 eV. The first polarisation lies along b and the last at 35° from a, 90° apart.", "Up to 11 eV, the mean ε₂, smoothed by 0.1 eV, has peaks of 4.5 at 5.8 eV and 6.5 at 8.4 eV."]}, "run_times": {"this_property": ["HSE06 single point with band energies (12 atoms, 36 k-points, bands at 6 k-points): 10 s on 16 vCPUs (AMD EPYC).", "r²SCAN+rVV10 single point with independent-particle optics (12 atoms, 60 k-points, 30-point k-mesh for the optics, 91 bands, k·p interpolation between the k-points): 50 s on 4 vCPUs (Intel Xeon).", "r²SCAN+rVV10 single point with independent-particle optics (12 atoms, 60 k-points, 1 k-point for the optics, 25 empty bands): 29 s on 4 vCPUs (Intel Xeon).", "Together these used 7.9 vCPU-minutes."]}}